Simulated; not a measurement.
{"formula": "SrMnIrO6", "space_group": "P312", "property": "electric field gradients and quadrupole couplings", "method": {"name": "r²SCAN+U (U = 1.7 eV on Mn)", "program": "dft", "known_error": "These runs use the DFT code's usual PAW data, as the ground state did."}, "notes": ["The gradients are for atoms at rest. Vzz is the tensor's principal value of largest size. A coupling is the size of eQVzz/h, for the isotope's tabulated quadrupole moment Q (Stone, IAEA, INDC(NDS)-0833, 2021).", "Spin–orbit coupling is left out, which can move the gradients at and beside Ir. In our tests it moved some heavy elements' by next to nothing, and Bi's in Bi₂Se₃ by over half.", "The gradients are those of the magnetic state, whose order, uneven filling of the orbitals or slight distortion can give a site a gradient or an asymmetry that the structure's symmetry forbids. Where it makes a site's atoms differ, the largest is given. An NQR line leaves out the hyperfine field of that order, which would split it.", "The gradient at Ir depends on how its open d shell is filled, which spin–orbit coupling, left out here, can change. In our tests on four salts of Fe with nearly degenerate d orbitals, the splittings were mostly 1.6 to 3 times too large.", "The remaining notes are on the crystal's structure and ground state.", "The magnetic orders were compared without spin–orbit coupling, which is strong on Ir, and can change which is lowest.", "r²SCAN+U can choose the wrong magnetic order, or give one to a crystal that really has none."], "caution": "Some of these results are doubtful; see the notes after them.", "structure": {"cell": {"a": 5.08, "c": 5.366}, "sites": [["Sr", "1a", 0, 0, 0], ["Mn", "1d", "1/3", "2/3", 0.5], ["Ir", "1f", "2/3", "1/3", 0.5], ["O", "6l", 0.0045, 0.379, 0.6961]], "relaxed_in": "r²SCAN+U (U = 1.7 eV on Mn)", "starting_structure": "a calculated one from the Alexandria database"}, "values": {"sites": {"Sr": {"Vzz_1e21_V_per_m2": -5.12, "asymmetry": 0.0, "isotope": "87Sr", "quadrupole_coupling_size_MHz": 37.7, "highest_NQR_line_MHz": 6.29}, "Mn": {"Vzz_1e21_V_per_m2": 1.2, "asymmetry": 0.0, "isotope": "55Mn", "quadrupole_coupling_size_MHz": 9.58, "highest_NQR_line_MHz": 2.88}, "Ir": {"Vzz_1e21_V_per_m2": 9.29, "asymmetry": 0.0, "Vzz_axis": "along c", "isotope": "191Ir", "quadrupole_coupling_size_MHz": 183, "highest_NQR_line_MHz": 91.7}, "O": {"Vzz_1e21_V_per_m2": 5.49, "asymmetry": 0.92, "isotope": "17O", "quadrupole_coupling_size_MHz": 3.4, "highest_NQR_line_MHz": 0.912}}}, "ground_state": {"method": "r²SCAN+U", "program": "dft", "energy_above_hull_meV_per_atom": 0, "magnetic_order": "antiferromagnetic"}, "notes_on_the_results": {"notes": ["By Löwdin's projections in the DFT code, Ir's d orbitals hold 6.56 electrons, and dxy + dx²−y² − (dxz + dyz)/2 − dz² is +0.01, with z along the axis of Vzz. These counts move charge from anions to cations, so they compare only between sites with like neighbours, and to about 0.03 electron. A positive imbalance makes Vzz more positive, but uneven p orbitals, which aren't counted, often outweigh it.", "The gradient at Ir is less sure than the known error says.", "Where the asymmetry is near 1, Vzz's sign and axis say little.", "The remaining notes are on the crystal's structure and ground state.", "The crystal has moments on Ir, which has no U, and in our tests on such compounds the gap in r²SCAN+U was typically a third of HSE06's."]}, "run_times": {"this_property": ["r²SCAN+U single point with electric field gradients (18 atoms, 256 k-points, spin-polarised): 81 s on 4 vCPUs (Intel Xeon).", "r²SCAN+U single point (18 atoms, 256 k-points, spin-polarised): 18 s on 16 vCPUs (AMD EPYC).", "Together these used 10 vCPU-minutes."]}}